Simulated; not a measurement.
{"formula": "RbLaTa2O7", "space_group": "P4/mmm", "property": "lattice thermal conductivity", "of": {"temperature_K": 300}, "method": {"name": "harmonic phonons by finite displacements in r²SCAN", "program": "Our DFT code for the forces and phonopy 4.13 for the interpolation, with our own scripts for the force constants and sums", "known_error": "In our tests of r²SCAN, 11 of 136 crystals with a measured structure had an imaginary mode, and in 7 crystals whose lowest mode was at 20i to 73i cm⁻¹, VASP's lay within 9 cm⁻¹ of it."}, "notes": ["The values leave out spin–orbit coupling.", "The remaining notes are on the crystal's structure and ground state.", "The gap in r²SCAN is typically 20 to 30% too narrow, by our tests."], "caution": "Some of these results are doubtful; see the notes after them.", "values": {"conductivity_W_per_m_K": null}, "structure": {"cell": {"a": 3.876, "c": 11.238}, "sites": [["Rb", "1a", 0, 0, 0], ["La", "1b", 0, 0, 0.5], ["Ta", "2h", 0.5, 0.5, 0.2961], ["O", "1d", 0.5, 0.5, 0.5], ["O", "2h", 0.5, 0.5, 0.1375], ["O", "4i", 0, 0.5, 0.3345]], "relaxed_in": "r²SCAN", "starting_structure": "a calculated one from the Materials Project"}, "ground_state": {"method": "r²SCAN", "program": "our DFT code", "energy_above_hull_meV_per_atom": 14, "magnetic_order": "none"}, "notes_on_the_results": {"notes": ["No conductivity was calculated, since the Boltzmann equation needs every phonon to be real.", "There are imaginary modes at 3 of the 8 wavevectors that were calculated. The lowest calculated mode is 113i cm⁻¹ at A. It has 82% of its kinetic energy on O and 17% on La. O moves furthest. So the crystal would distort at 0 K, unless zero-point motion prevents it. Heat can make such a structure stable, which harmonic phonons can't show."]}, "run_times": {"this_property": ["Our DFT code, r²SCAN single point, 13 runs (11 atoms, 128 k-points): 10 to 25 s each on 4 vCPUs (AMD EPYC), summing to 4.4 min.", "Our DFT code, r²SCAN single point, 35 runs: from 8 s (22 atoms, 64 k-points) to 28 s (44 atoms, 32 k-points) on 16 vCPUs (AMD EPYC), summing to 9.5 min.", "Our DFT code, r²SCAN DFPT permittivity and Born charges with their ground state (11 atoms, 100 k-points, further k-points of its own for the field's response): 11 s on 16 vCPUs (AMD EPYC).", "phonopy, phonon spectrum and thermal properties from given force constants (11 atoms): 2 s on 4 vCPUs (AMD EPYC).", "phonopy, phonon density of states from given force constants (11 atoms): 2 s on 4 vCPUs (AMD EPYC).", "Together these used 2.9 vCPU-hours."]}}